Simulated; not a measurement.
{"formula": "Ca2Pt7CuP3", "space_group": "I-4m2", "property": "relaxed structure and formation energy", "method": {"name": "r²SCAN", "program": "our DFT code", "known_error": "On compounds other than oxides and halides in our tests, it missed measured formation enthalpies by 0.06 eV per atom and volumes by 1.6% on average. Its competing phases and elements may have used any of our builds. Put on one zero, their energies agreed within 0.13 meV per atom in nine of ten, but about one magnetic run in fifty ended in another state."}, "notes": ["A learned potential took the relaxation's first steps, and DFT finished it. No distortion of lower symmetry was looked for, except any that an order of spins or orbitals brings, so the crystal may be unstable against one.", "The values with spin–orbit coupling rest on a further run, with no atom moved. All the others leave it out. In our tests on six compounds, our DFT code and VASP differed by 0.01 eV per atom on average in the coupling's effect on the formation energy.", "The hull is built from a list of measured and predicted phases of these elements, in the same method. Most of those were relaxed by a learned potential and then loosely by DFT, which in a few left the potential's cell as it was.", "In our tests the cohesive energies of 22 transition metals missed by 0.4 eV per atom on average, and a compound carries its elements' errors in proportion.", "The states at the Fermi level are averaged over about 0.1 eV.", "A label such as Pt1 counts that element's sites, in the structure's order.", "Our list of phases has no other structure of this formula, so none was compared."], "values": {"formation_energy_eV_per_atom": -0.848, "energy_above_hull_meV_per_atom": 7, "cohesive_energy_eV_per_atom": 5.31, "band_gap_eV": 0.0, "states_at_fermi_level_per_eV_per_atom": 0.31, "unenhanced_sommerfeld_coefficient_mJ_per_K2_per_mol_of_atoms": 0.72, "density_g_per_cm3": 12.35, "volume_Å3_per_atom": 16.57, "magnetic_order": "none", "formation_energy_with_spin_orbit_eV_per_atom": -0.821, "band_gap_with_spin_orbit_eV": 0.0, "states_at_fermi_level_with_spin_orbit_per_eV_per_atom": 0.35, "dimensions_of_bonding": 3, "is_polar": false, "nearest_neighbours_Å": {"Pt–P": 2.28, "Pt–Cu": 2.77, "Pt–Pt": 2.77, "Ca–P": 3.04}, "neighbours": {"Ca": "6 P (2 at 3.04 and 4 at 3.07 Å) and 8 Pt (4 at 3.07, 2 at 3.15 and 2 at 3.17 Å) [CaP₆ trigonal prism]", "Pt1": "8 Pt (4 at 2.77 and 4 at 2.79 Å) and 4 Cu at 2.85 Å", "Pt2": "3 P (1 at 2.28 and 2 at 2.32 Å) [PtP₃ trigonal plane]", "Pt3 and Pt4": "2 P at 2.39 to 2.40 Å (114 to 115° apart), 6 Pt at 2.77 to 2.85 Å and 2 Cu at 2.77 to 2.79 Å", "Cu": "12 Pt (4 at 2.77, 4 at 2.79 and 4 at 2.85 Å) [cuboctahedron]", "P1": "4 Pt at 2.32 Å and 4 Ca at 3.04 Å", "P2": "5 Pt (1 at 2.28, 2 at 2.39 and 2 at 2.40 Å) and 4 Ca at 3.07 Å"}, "lowest_mixture_of_other_formulas": [{"formula": "CaPt3P", "space_group": "P4/nmm", "share_of_atoms": 0.769, "formation_energy_eV_per_atom": -0.967, "structure_is_by_analogy": true}, {"formula": "PtP2", "space_group": "Pa-3", "share_of_atoms": 0.115, "formation_energy_eV_per_atom": -0.794, "structure_is_from": "the Materials Project"}, {"formula": "PtCu3", "space_group": "Pm-3m", "share_of_atoms": 0.077, "formation_energy_eV_per_atom": -0.158, "structure_is_from": "the Materials Project"}, {"formula": "PtCu", "space_group": "R-3m", "share_of_atoms": 0.038, "formation_energy_eV_per_atom": -0.184, "structure_is_from": "the Materials Project"}], "energy_above_that_mixture_meV_per_atom": 7}, "structure": {"cell": {"a": 4.034, "c": 26.475}, "sites": [["Ca", "4e", 0, 0, 0.3359], ["Pt", "2a", 0, 0, 0], ["Pt", "4e", 0, 0, 0.2069], ["Pt", "4f", 0, 0.5, 0.0719], ["Pt", "4f", 0, 0.5, 0.5729], ["Cu", "2b", 0, 0, 0.5], ["P", "2c", 0, 0.5, 0.25], ["P", "4e", 0, 0, 0.1209]], "relaxed_in": "r²SCAN", "before_relaxation": {"source": "a calculated one, made by putting other elements into a structure from the Materials Project or the Crystallography Open Database and relaxing it with the learned potential PET-OMat", "space_group": "I-4m2", "cell": {"a": 4.062, "c": 26.703}, "sites": [["Ca", "4e", 0, 0, 0.3352], ["Pt", "2a", 0, 0, 0], ["Pt", "4e", 0, 0, 0.207], ["Pt", "4f", 0, 0.5, 0.0723], ["Pt", "4f", 0, 0.5, 0.5732], ["Cu", "2b", 0, 0, 0.5], ["P", "2c", 0, 0.5, 0.25], ["P", "4e", 0, 0, 0.1202]]}}, "notes_on_the_results": {"notes": ["Through its 6 P, Ca shares faces with 2 Ca, edges with 2 Ca and 9 Pt, and corners with 8 Ca (Ca–P–Ca 124 to 136°) and 10 Pt. Through its 3 P, Pt2 shares edges with 5 Ca, and corners with 2 Ca and 10 Pt (Pt–P–Pt 104 to 123°). Through their 2 P, Pt3 and Pt4 each share edges with 2 Ca, and corners with 4 Ca and 8 Pt (Pt–P–Pt 73 to 123°). That count leaves out Cu.", "The formation energy is relative to fcc Ca, fcc Pt, fcc Cu and black P (measured enthalpies usually start from red P or else from white P, which lies higher).", "No lower state came from starting with parallel spins."]}, "run_times": {"relaxation_and_ground_state": ["The learned potential PET-MAD, first guess at the structure, which DFT may not use (13 atoms): 11 s on 4 vCPUs (AMD EPYC).", "Our DFT code, r²SCAN single point, 5 runs (13 atoms): from 13 s (144 k-points, light settings) to 33 s (400 k-points) on 4 vCPUs (AMD EPYC), summing to 1.8 min.", "Our DFT code, r²SCAN relaxation (13 atoms, 243 k-points, 5 steps): 12 s on 16 vCPUs (AMD EPYC).", "Our DFT code, r²SCAN single point with band energies (13 atoms, 200 k-points, bands at 106 k-points): 17 s on 16 vCPUs (AMD EPYC).", "Our DFT code, r²SCAN single point with density of states (13 atoms, 147 k-points, 1,176-point k-mesh for the density of states): 15 s on 16 vCPUs (AMD EPYC).", "Our DFT code, r²SCAN+SOC single point with density of states (13 atoms, 147 k-points, 1,176-point k-mesh for the density of states): 60 s on 16 vCPUs (AMD EPYC).", "Together these used 36 vCPU-minutes."]}}